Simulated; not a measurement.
{"formula": "TaTe2", "space_group": "P6_3/mmc", "property": "orbital make-up of the electronic states", "method": {"name": "r²SCAN+rVV10, with Löwdin's projections of the states", "program": "our DFT code", "known_error": "In our tests on 61 crystals, our DFT code and VASP agreed within 0.05 eV on a centre and 1 point on a share nine times in ten, but another choice of orbitals often changes a share by 10 to 60% of itself, and typically moves a centre by 0.1 eV, or by 0.3 for an early metal's d and 0.7 for a metal's p."}, "notes": ["Our DFT code projects the states on free atoms' orbitals, made orthogonal by Löwdin's method, and our own script averages over energy, so counts and shares are approximate.", "A shell's centre is the mean energy of the middle 80% of its filled states, over all its element's atoms, and its marks are the means around their 10% and 90% points. Its count includes its share of the bonds, so a formally empty shell has one too.", "Energies are from the Fermi level, and states are counted down to −17 eV. A shell may have gaps between its marks, so its centre is a mean and needn't be a level. Weight in a distant band can pull a mark far out, and the centre too.", "Densities of states are of both spins, and are converged to about 5%, except beside narrow peaks and in dips. Those at the Fermi level are averaged over about 0.1 eV, so beside a steep edge they take in its tail.", "The rest of the states lies in shells that aren't named, such as most elements' outer s, or in no orbital, as between the atoms. Most metals' empty p shells aren't projected on, so their neighbours' counts and shares take in part of that weight.", "These states are calculated without spin–orbit coupling, which would split Ta 5d and Te 5p.", "The remaining notes are on the crystal's structure and ground state.", "The magnetic orders were compared without spin–orbit coupling, which is strong on Ta, and can change which is lowest.", "r²SCAN+rVV10 can give a metal moments that are too large, or that the real one lacks, and can choose the wrong order."], "structure": {"cell": {"a": 3.696, "c": 27.63}, "sites": [["Ta", "2a", 0, 0, 0], ["Ta", "2b", 0, 0, 0.25], ["Te", "4f", "1/3", "2/3", 0.0651], ["Te", "4f", "1/3", "2/3", 0.6847]], "relaxed_in": "r²SCAN+rVV10", "starting_structure": "a calculated one from the Alexandria database"}, "values": {"filled_shells": {"Ta 5d": {"electrons_per_atom": 4.1, "centre_eV": -2.67, "lower_mark_eV": null, "upper_mark_eV": -0.4}, "Te 5s": {"electrons_per_atom": 1.8, "centre_eV": -11.53, "lower_mark_eV": -12.5, "upper_mark_eV": -7.3}, "Te 5p": {"electrons_per_atom": 4.2, "centre_eV": -3.21, "lower_mark_eV": -5.3, "upper_mark_eV": -1.2}}, "states_at_the_fermi_level_per_eV_per_atom": 0.54, "mean_states_per_eV_per_atom_in_ranges_from_the_fermi_level": {"−1.5 to 0 eV": 0.56, "−0.3 to 0 eV": 0.47, "0 to 0.3 eV": 0.62, "0 to 1.5 eV": 0.4}, "shares_at_the_fermi_level_percent": {"Ta 5d": 72, "Te 5p": 23, "Te 5s": 1, "the rest": 4}, "states_at_the_fermi_level_per_eV_per_atom_of_its_element": {"Ta 5d": 1.16, "Te 5s": 0.011, "Te 5p": 0.19}}, "ground_state": {"method": "r²SCAN+rVV10", "program": "our DFT code", "energy_above_hull_meV_per_atom": 27, "magnetic_order": "antiferromagnetic"}, "notes_on_the_results": {"notes": ["Part of Ta 5d lies far down, among the s bands, which pull its lower mark down to −7.3 eV, so that isn't given as a value.", "Within 1.5 eV of the Fermi level the density of states, per eV and atom and averaged over about 0.1 eV, is highest (1.00) at the lower end of that range. Within 1.5 eV of the Fermi level it is lowest (0.12) at +0.80 eV.", "The remaining notes are on the crystal's structure and ground state.", "The crystal lies 27 meV per atom above another structure of this formula, one from the Materials Project in space group C2/m."]}, "run_times": {"this_property": ["Our DFT code, r²SCAN+rVV10 single point with density of states (48 atoms, 90 k-points, 324-point k-mesh for the density of states, spin-polarised): 41 min on 16 vCPUs (Intel Xeon)."]}}